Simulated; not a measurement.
{"formula": "SrCu4Sn2", "space_group": "I4/mcm", "property": "Raman spectrum", "method": {"name": "harmonic modes at Γ, from force constants by perturbation theory in r²SCAN", "program": "The DFT code, with our own scripts for the modes and their symmetries", "known_error": "In our tests on 8 metals, half of 23 measured Raman lines were met within 2.1%, but three were 13 to 15% off."}, "notes": ["The lines' areas aren't calculated.", "The k-points can move a metal's low modes far: in our tests a denser mesh raised one by half in one metal, and made a large imaginary one real in another.", "The values leave out spin–orbit coupling."], "caution": "Some of these results are doubtful; see the notes after them.", "structure": {"cell": {"a": 8.182, "c": 7.737}, "sites": [["Sr", "4a", 0, 0, 0.25], ["Cu", "16l", 0.1334, 0.6334, 0.1605], ["Sn", "8h", 0.3372, 0.8372, 0]], "relaxed_in": "r²SCAN", "starting_structure": "a calculated one from the Materials Project"}, "values": {"lines_allowed_by_symmetry": 13, "strongest_line_cm-1": null, "strongest_line_percent_of_area": null, "strongest_line_efficiency_1e-9_per_cm_per_sr": null, "total_efficiency_1e-9_per_cm_per_sr": null, "lines": [{"frequency_cm-1": 64, "symmetry": "A1g", "kinetic_energy_and_motion": "Sn 51%, Cu 49%"}, {"frequency_cm-1": 78, "symmetry": "B1g", "kinetic_energy_and_motion": "Sn 81%, Cu 19%"}, {"frequency_cm-1": 78, "symmetry": "Eg", "kinetic_energy_and_motion": "Cu 69%, Sn 20%"}, {"frequency_cm-1": 99, "symmetry": "Eg", "kinetic_energy_and_motion": "Cu 51%, Sr 33%, Sn 15%"}, {"frequency_cm-1": 105, "symmetry": "B2g", "kinetic_energy_and_motion": "Cu 90%"}, {"frequency_cm-1": 116, "symmetry": "Eg", "kinetic_energy_and_motion": "Cu 50%, Sr 45%"}, {"frequency_cm-1": 131, "symmetry": "B2g", "kinetic_energy_and_motion": "Sn 66%, Cu 34%"}, {"frequency_cm-1": 143, "symmetry": "Eg", "kinetic_energy_and_motion": "Cu 89%"}, {"frequency_cm-1": 147, "symmetry": "B1g", "kinetic_energy_and_motion": "Cu 81%, Sn 19%"}, {"frequency_cm-1": 185, "symmetry": "A1g", "kinetic_energy_and_motion": "Cu 60%, Sn 40%"}, {"frequency_cm-1": 186, "symmetry": "Eg", "kinetic_energy_and_motion": "Sn 54%, Cu 40%"}, {"frequency_cm-1": 214, "symmetry": "B2g", "kinetic_energy_and_motion": "Cu 76%, Sn 24%"}, {"frequency_cm-1": 217, "symmetry": "A1g", "kinetic_energy_and_motion": "Cu 91%"}], "optical_modes_by_where_symmetry_allows_them": {"Raman": "3A1g + 2B1g + 3B2g + 5Eg", "infrared": "3A2u + 5Eu", "neither Raman nor infrared": "A1u + 3A2g + 3B1u + B2u"}}, "ground_state": {"method": "r²SCAN", "program": "dft", "energy_above_hull_meV_per_atom": 34, "magnetic_order": "none"}, "notes_on_the_results": {"notes": ["In r²SCAN the crystal has no gap, so any laser would be in resonance.", "A separate calculation of its harmonic spectrum, by frozen waves, found no imaginary mode at its own wavevectors."]}, "run_times": {"this_property": ["r²SCAN DFPT Γ-point phonons with their ground state (14 atoms, 7×7×7 k-mesh): 36 min on 16 vCPUs (AMD EPYC)."]}}